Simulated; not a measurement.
{"material": "amorphous SiO₂/largely crystalline HfO₂ with an oxide layer of 50% Nd and 50% W", "family": "dipole layers between amorphous silica and largely crystalline hafnia", "design": {"dopant": "W", "codopant": "Nd", "share": 50}, "added_cations_1e14_per_cm2": {"Nd": 3.63, "W": 3.63}, "method": "Learned potentials made this structure. NEP89 quenched the two films, and PET-MAD relaxed them, and then, with every mass set to 25 u, melted the middle of the stack at 5000 K, held it at 3200 K for 4.5 ps, cooled it to 1400 K in 9 ps and then to 100 K, and relaxed it. r²SCAN in our DFT code at 500 eV (PAW, Γ point, dipole correction) then relaxed it for up to 12 steps, towards 0.12 eV/Å. Atoms tagged 0 stayed where the potentials put them, and those tagged 2 moved as one body. The undoped stacks' and crystalline oxides' values were calculated beforehand in our DFT code, with the same PAW files. A threshold shift is the vacuum step of a blank, which is the same stack with a layer of HfO₂, less this stack's. The learned potential is poor for open 4f shells, so it melted La in place of Nd, and only the DFT relaxation tells the two apart. There Nd is trivalent, with its 4f electrons held in the core, so their levels are left out of the gap.", "check_against_measurements": "This method missed its check: for six elements, differences between mean shifts were 0.32 V off, where 0.25 was allowed and predicting no change gives 0.44. That supports a large change's direction, and not its size. The other quantities are unchecked. No measured shift was compared for Nd. No measured shift was compared for W.", "limits": "There is no silicon channel, gate metal or fixed charge, and the layer was put at the interface by hand. The potentials have no explicit long-range electrostatics. PET-MAD's energies favour large dipoles more than r²SCAN's do, so it probably exaggerates differences between layers. The slab's free faces can set its gap. The melt's height is fixed by an assumed volume for each oxide, which the added thickness mostly repeats.", "note": "This is one small glass. Its step scatters from glass to glass by 0.6 to 1.2 V, depending on the layer, so only the mean of many is a prediction. A state's shares are as our DFT code divides it among the atoms, and another division would give other shares.", "caution": "Some of these results are doubtful; see the notes after them.", "zero_of_the_shifts": "The blank only adds HfO₂ to HfO₂, which should shift nothing, yet its vacuum step lies 0.26 ± 0.05 V from that of the stack with no layer, for an unknown cause. So the zero of these shifts is unsure by about that much, and those from the blank were mostly more negative than the measured ones.", "threshold_shift_of_all_cells_V": {"mean": -0.322, "standard_error": 0.081, "cells": 128, "mean_from_the_stack_with_no_layer": -0.058}, "r2SCAN": {"vacuum_step_hafnia_less_silica_eV": -1.83, "slab_gap_eV": 3.133, "highest_filled_state_shares": {"Si": 0.03, "O": 0.96, "Hf": 0.0, "W": 0.0, "Nd": 0.01}, "lowest_empty_state_shares": {"Si": 0.0, "O": 0.4, "Hf": 0.07, "W": 0.53, "Nd": 0.0}, "threshold_shift_V": 0.582, "largest_force_left_eV_per_angstrom": 0.104, "dopants": {"Nd": {"effective_coordination_number": 5.58, "oxygen_bond_angstrom": 2.388, "share_of_its_oxygens_on_Si": 0.41, "share_of_its_oxygens_on_Hf": 0.36}, "W": {"effective_coordination_number": 4.15, "oxygen_bond_angstrom": 1.802, "share_of_its_oxygens_on_Si": 0.06, "share_of_its_oxygens_on_Hf": 0.47}}, "Si_O_Si_bridges": 43, "oxygens_on_one_Si": 10, "O_O_bonds": 0}, "structure_from_the_learned_potentials": {"cell_angstrom": [10.5, 10.5, 30.0], "elements": "Si O O O O O O Si O Si O O Si O Si Si O O O O O O O Si O Si Si Si O Si O O Si O Si O O O Si Si O O O O O O Si Si O O O O O O Si Si O O O O O Si Si O O O O Si O Si O Si Hf O O Hf O O Hf Hf Hf O O Hf O O Hf O O O O O O Hf Hf O O Hf O O O O O O O O Hf O O Hf O O Hf Hf O O Hf O O O O O O Hf O Hf O O O Hf O O O Hf Hf Hf Hf O O O O O Hf Hf W O O W Nd O O O O O Nd O O W W O Nd O O O O O O Nd O O", "tags": "11101010101011101001100101010110001111101001011000011100110100110100000121111222111222112121221211121112111222122122121122212111121221212121222211111111111111111111111111", "positions_angstrom": [[7.76, 2.195, 10.607], [4.085, 0.542, 11.962], [1.189, 5.528, 13.484], [4.388, 4.452, 6.083], [3.82, 6.64, 14.068], [7.135, 4.186, 6.016], [5.475, 1.443, 13.916], [8.097, 5.47, 6.392], [2.399, 8.68, 11.802], [2.338, 1.19, 5.828], [6.633, 1.305, 9.81], [5.652, 2.505, 7.46], [4.938, 8.292, 9.411], [6.33, 8.508, 10.197], [10.405, 5.098, 12.579], [0.326, 8.301, 8.452], [6.749, 10.108, 12.653], [5.387, 7.601, 8.061], [7.51, 8.94, 6.994], [4.653, 9.084, 13.656], [5.858, 4.193, 13.769], [2.685, 3.723, 7.795], [7.8, 0.941, 7.585], [0.296, 2.338, 10.879], [9.202, 10.196, 5.439], [3.114, 1.751, 11.394], [0.176, 9.542, 5.77], [5.117, 7.475, 13.622], [9.549, 5.746, 5.691], [6.415, 2.692, 13.474], [10.274, 6.177, 11.336], [5.148, 8.707, 5.799], [6.307, 1.23, 8.232], [0.181, 9.492, 7.384], [2.838, 8.546, 10.304], [5.6, 6.981, 12.15], [9.719, 8.173, 9.682], [3.831, 7.244, 10.048], [7.385, 4.915, 9.091], [5.132, 10.328, 6.055], [7.176, 5.966, 10.27], [1.743, 5.409, 5.855], [5.978, 4.854, 8.297], [6.499, 7.07, 14.452], [0.517, 6.892, 7.662], [3.316, 1.954, 9.749], [6.773, 7.265, 11.099], [0.481, 6.482, 6.088], [0.49, 7.967, 5.302], [2.345, 2.781, 5.37], [3.814, 0.568, 5.51], [3.97, 9.577, 9.658], [1.651, 8.618, 9.256], [0.098, 3.642, 11.853], [2.765, 4.144, 6.225], [6.256, 7.944, 6.73], [7.892, 3.551, 9.753], [4.366, 2.529, 18.966], [8.501, 5.274, 7.967], [3.424, 3.058, 12.281], [6.557, 0.323, 5.392], [7.849, 10.387, 6.323], [5.242, 0.026, 12.994], [9.289, 1.646, 10.795], [1.267, 0.123, 5.198], [0.85, 2.632, 9.366], [5.297, 0.058, 7.681], [2.272, 2.344, 8.541], [1.971, 1.234, 7.411], [5.749, 4.013, 6.906], [7.004, 6.656, 6.112], [9.716, 7.696, 11.254], [9.984, 2.259, 24.367], [2.345, 9.27, 19.3], [7.154, 3.955, 21.156], [0.372, 5.951, 20.663], [9.557, 2.408, 19.132], [3.586, 4.008, 24.794], [2.143, 7.507, 23.272], [4.734, 5.756, 24.36], [3.02, 3.974, 19.652], [1.98, 7.394, 21.084], [2.166, 9.498, 15.834], [9.982, 5.758, 24.375], [5.984, 5.757, 22.775], [6.026, 0.506, 24.741], [0.434, 2.219, 20.662], [1.862, 3.895, 21.225], [8.834, 7.51, 24.802], [0.166, 2.821, 15.347], [8.837, 0.515, 24.802], [1.966, 0.6, 21.121], [8.835, 4.007, 24.797], [4.733, 9.254, 24.365], [0.771, 9.242, 20.712], [0.733, 9.252, 22.79], [10.268, 8.571, 12.49], [5.514, 4.059, 17.694], [9.881, 4.144, 20.937], [0.777, 4.01, 24.74], [6.992, 7.52, 21.141], [10.012, 7.721, 20.514], [9.56, 0.614, 13.9], [3.261, 9.255, 22.978], [7.775, 2.883, 14.468], [10.013, 0.321, 20.616], [2.955, 7.27, 19.01], [8.513, 2.26, 22.978], [0.777, 0.508, 24.74], [7.399, 7.509, 23.268], [6.86, 2.682, 18.896], [3.586, 7.506, 24.792], [9.984, 9.258, 24.377], [5.731, 5.881, 20.616], [8.512, 9.261, 22.991], [3.258, 5.757, 22.976], [8.42, 3.99, 19.553], [0.74, 2.257, 22.784], [4.627, 4.075, 20.959], [7.103, 0.523, 21.056], [0.732, 5.761, 22.788], [3.264, 2.256, 22.983], [6.027, 4.013, 24.74], [5.775, 2.289, 20.624], [3.586, 0.505, 24.796], [5.908, 9.251, 20.746], [8.647, 1.05, 16.506], [4.282, 10.481, 17.722], [4.624, 7.648, 20.229], [7.4, 0.51, 23.274], [1.784, 5.578, 19.229], [8.511, 5.76, 22.987], [6.026, 7.503, 24.736], [7.451, 5.266, 14.702], [7.397, 4.01, 23.268], [3.127, 0.686, 19.3], [4.732, 2.257, 24.372], [1.845, 2.304, 19.166], [5.986, 2.263, 22.79], [4.248, 3.884, 16.295], [0.776, 7.509, 24.75], [5.987, 9.253, 22.783], [2.148, 4.006, 23.267], [2.149, 0.506, 23.269], [5.386, 9.077, 17.325], [8.147, 7.689, 11.83], [6.476, 9.526, 18.8], [8.174, 6.688, 17.677], [8.55, 0.356, 18.806], [7.052, 2.514, 12.02], [6.936, 5.469, 19.03], [9.003, 5.165, 13.453], [4.018, 7.871, 17.33], [6.507, 7.383, 17.447], [3.292, 4.295, 14.144], [8.694, 6.474, 15.977], [0.283, 10.32, 17.893], [9.241, 1.878, 15.069], [0.784, 9.006, 16.79], [1.324, 7.51, 17.613], [1.76, 8.006, 13.723], [7.084, 4.603, 16.569], [1.484, 1.411, 11.544], [4.338, 5.429, 18.823], [10.202, 8.624, 15.414], [4.628, 0.456, 20.585], [6.206, 9.546, 15.865], [8.281, 9.023, 13.919], [8.928, 8.231, 18.008], [9.394, 5.63, 18.75]]}, "structure_after_r2SCAN": {"cell_angstrom": [10.5, 10.5, 30.0], "elements": "Si O O O O O O Si O Si O O Si O Si Si O O O O O O O Si O Si Si Si O Si O O Si O Si O O O Si Si O O O O O O Si Si O O O O O O Si Si O O O O O Si Si O O O O Si O Si O Si Hf O O Hf O O Hf Hf Hf O O Hf O O Hf O O O O O O Hf Hf O O Hf O O O O O O O O Hf O O Hf O O Hf Hf O O Hf O O O O O O Hf O Hf O O O Hf O O O Hf Hf Hf Hf O O O O O Hf Hf W O O W Nd O O O O O Nd O O W W O Nd O O O O O O Nd O O", "tags": "11101010101011101001100101010110001111101001011000011100110100110100000121111222111222112121221211121112111222122122121122212111121221212121222211111111111111111111111111", "positions_angstrom": [[7.793, 2.198, 10.578], [4.178, 0.627, 11.929], [1.316, 5.615, 13.387], [4.388, 4.452, 6.083], [3.874, 6.763, 14.042], [7.135, 4.186, 6.016], [5.565, 1.528, 13.894], [8.097, 5.47, 6.392], [2.483, 8.792, 11.816], [2.338, 1.19, 5.828], [6.659, 1.299, 9.806], [5.652, 2.505, 7.46], [4.94, 8.302, 9.405], [6.353, 8.519, 10.162], [10.516, 5.142, 12.514], [0.326, 8.301, 8.452], [6.84, 10.195, 12.594], [5.387, 7.601, 8.061], [7.51, 8.94, 6.994], [4.757, 9.185, 13.634], [5.922, 4.295, 13.704], [2.685, 3.723, 7.795], [7.8, 0.941, 7.585], [0.337, 2.348, 10.881], [9.202, 10.196, 5.439], [3.167, 1.812, 11.383], [0.176, 9.542, 5.77], [5.183, 7.585, 13.584], [9.549, 5.746, 5.691], [6.473, 2.783, 13.424], [10.334, 6.185, 11.253], [5.148, 8.707, 5.799], [6.307, 1.23, 8.232], [0.181, 9.492, 7.384], [2.852, 8.578, 10.31], [5.625, 7.032, 12.122], [9.695, 8.191, 9.658], [3.838, 7.269, 10.072], [7.389, 4.908, 9.085], [5.132, 10.328, 6.055], [7.192, 5.954, 10.276], [1.743, 5.409, 5.855], [5.978, 4.854, 8.297], [6.583, 7.181, 14.387], [0.517, 6.892, 7.662], [3.337, 1.977, 9.732], [6.8, 7.282, 11.066], [0.481, 6.482, 6.088], [0.49, 7.967, 5.302], [2.345, 2.781, 5.37], [3.814, 0.568, 5.51], [3.973, 9.591, 9.626], [1.633, 8.599, 9.296], [0.156, 3.667, 11.841], [2.765, 4.144, 6.225], [6.256, 7.944, 6.73], [7.922, 3.538, 9.705], [4.615, 2.702, 18.797], [8.501, 5.274, 7.967], [3.475, 3.13, 12.249], [6.557, 0.323, 5.392], [7.849, 10.387, 6.323], [5.338, 0.118, 12.954], [9.324, 1.667, 10.814], [1.267, 0.123, 5.198], [0.856, 2.632, 9.36], [5.297, 0.058, 7.681], [2.272, 2.344, 8.541], [1.971, 1.234, 7.411], [5.749, 4.013, 6.906], [7.004, 6.656, 6.112], [9.742, 7.69, 11.214], [10.224, 2.448, 24.176], [2.598, 9.457, 19.098], [7.407, 4.119, 20.975], [0.625, 6.126, 20.477], [9.805, 2.572, 18.97], [3.827, 4.197, 24.602], [2.384, 7.696, 23.08], [4.975, 5.945, 24.168], [3.254, 4.162, 19.468], [2.225, 7.591, 20.893], [2.282, 9.65, 15.628], [10.223, 5.947, 24.184], [6.224, 5.946, 22.583], [6.266, 0.695, 24.55], [0.68, 2.387, 20.472], [2.103, 4.094, 21.036], [9.075, 7.698, 24.611], [0.237, 2.886, 15.225], [9.078, 0.704, 24.61], [2.214, 0.781, 20.929], [9.076, 4.196, 24.606], [4.973, 9.443, 24.174], [1.017, 9.422, 20.512], [0.974, 9.441, 22.599], [10.32, 8.529, 12.466], [5.698, 4.196, 17.53], [10.126, 4.327, 20.754], [1.018, 4.199, 24.548], [7.222, 7.706, 20.952], [10.26, 7.894, 20.362], [9.576, 0.647, 13.846], [3.502, 9.444, 22.786], [7.853, 2.991, 14.381], [10.253, 0.498, 20.473], [3.196, 7.46, 18.786], [8.754, 2.449, 22.786], [1.018, 0.697, 24.549], [7.64, 7.698, 23.077], [7.121, 2.825, 18.743], [3.826, 7.695, 24.601], [10.225, 9.447, 24.186], [5.965, 6.08, 20.423], [8.753, 9.45, 22.799], [3.498, 5.946, 22.785], [8.675, 4.159, 19.371], [0.981, 2.446, 22.593], [4.87, 4.262, 20.769], [7.353, 0.711, 20.868], [0.972, 5.95, 22.597], [3.505, 2.444, 22.792], [6.267, 4.202, 24.549], [6.027, 2.466, 20.442], [3.827, 0.694, 24.605], [6.141, 9.436, 20.554], [8.731, 1.196, 16.461], [4.55, 10.687, 17.519], [4.865, 7.861, 20.023], [7.641, 0.699, 23.082], [2.034, 5.764, 19.044], [8.752, 5.949, 22.796], [6.266, 7.692, 24.545], [7.553, 5.377, 14.589], [7.638, 4.199, 23.077], [3.377, 0.866, 19.094], [4.973, 2.446, 24.181], [2.093, 2.488, 18.981], [6.227, 2.452, 22.598], [4.397, 4.06, 16.177], [1.017, 7.698, 24.558], [6.227, 9.442, 22.592], [2.389, 4.195, 23.076], [2.39, 0.695, 23.078], [5.646, 9.269, 17.14], [8.179, 7.695, 11.806], [6.724, 9.76, 18.618], [8.388, 6.891, 17.554], [8.764, 0.55, 18.706], [7.08, 2.592, 11.969], [7.194, 5.651, 18.883], [9.14, 5.249, 13.416], [4.249, 8.087, 17.125], [6.699, 7.563, 17.381], [3.436, 4.452, 14.028], [8.806, 6.67, 15.831], [0.452, 10.475, 17.787], [9.302, 1.96, 14.979], [0.934, 9.176, 16.643], [1.525, 7.682, 17.443], [1.807, 8.031, 13.676], [7.286, 4.708, 16.443], [1.54, 1.449, 11.551], [4.583, 5.632, 18.648], [10.316, 8.754, 15.311], [4.865, 0.625, 20.384], [6.507, 9.698, 15.692], [8.375, 9.08, 13.803], [9.137, 8.433, 17.892], [9.636, 5.808, 18.562]]}, "notes_on_the_results": {"known_limit": "Where our DFT code holds a lanthanide's 4f shell in the core, it uses pslibrary's PAW files with an added f projector. That projector was set by agreement with VASP, so a repeat in VASP isn't wholly independent. "}, "run_times": ["melt and quench of 2 cells with the learned potential PET-MAD, 64 runs (170 atoms): 2,180 to 5,684 s each on 4 vCPUs (AMD EPYC, Intel Xeon).", "r²SCAN relaxation in our DFT code, 128 runs (170 atoms): 143 to 1,262 s each on 16 vCPUs (AMD EPYC, Intel Xeon).", "HSE06 single point in our DFT code, 4 runs (170 atoms): 430 to 771 s each on 16 vCPUs (AMD EPYC, Intel Xeon)."]}